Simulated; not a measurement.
{"formula": "RuIr2Cu", "space_group": "P4/mmm", "property": "Bader charges", "method": {"name": "r²SCAN, with Bader's analysis of the density", "program": "our DFT code", "known_error": "In our tests on over 100 crystals, our DFT code's and VASP's mean charges of an element differed by 0.01 e in the median, and by about 0.3 e at most, in perchlorates, where our DFT code's match a calculation with all the electrons."}, "notes": ["A Bader charge is not an oxidation state: in a salt it's usually smaller, and in an alloy it also counts how the atoms share the space.", "Our own script averages the atoms' charges, and gives any maximum of the density on a bond between two like atoms of a non-metal or metalloid to those atoms.", "Electrons between the atoms, as in an electride, count as an atom's unless the density has a maximum there.", "The values leave out spin–orbit coupling."], "values": {"mean_charges_e": {"Ru": 0.34, "Ir": -0.31, "Cu": 0.28}, "mean_basin_volumes_Å3": {"Ru": 12.3, "Ir": 15.6, "Cu": 10.2}}, "structure": {"cell": {"a": 2.706, "c": 7.335}, "sites": [["Ru", "1a", 0, 0, 0], ["Ir", "2h", 0.5, 0.5, 0.2511], ["Cu", "1b", 0, 0, 0.5]], "relaxed_in": "r²SCAN", "starting_structure": "a calculated one from the Alexandria database"}, "ground_state": {"method": "r²SCAN", "program": "our DFT code", "energy_above_hull_meV_per_atom": 69, "magnetic_order": "none"}, "run_times": {"this_property": ["Our DFT code, r²SCAN single point with Bader charges (4 atoms, 3,888 k-points): 24 s on 4 vCPUs (AMD EPYC)."]}}